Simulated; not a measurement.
{"material": "amorphous SiO₂/largely crystalline HfO₂ with an oxide layer of Li, at 10.9×10¹⁴ cations/cm²", "family": "thinner and thicker dipole layers between amorphous silica and largely crystalline hafnia", "design": {"dopant": "Li", "codopant": null, "share": 50, "cations": 12}, "added_cations_1e14_per_cm2": {"Li": 10.88}, "method": "Learned potentials made this structure. NEP89 quenched the two films, and PET-MAD relaxed them, and then, with every mass set to 25 u, melted the middle of the stack at 5000 K, held it at 3200 K for 4.5 ps, cooled it to 1400 K in 9 ps and then to 100 K, and relaxed it. r²SCAN at 500 eV (PAW, Γ point, dipole correction) then relaxed it for up to 12 steps, towards 0.12 eV/Å. Atoms tagged 0 stayed where the potentials put them, and those tagged 2 moved as one body. The undoped stacks' and crystalline oxides' values were calculated beforehand in the DFT code, with the same PAW files. A threshold shift is the vacuum step of a blank, which is the same stack with a layer of HfO₂, less this stack's. The blank's layer has as many cations as this one. What HSE06 adds to the blank is taken from a blank with eight. No cell was tested for whether bonds still join the silica to the hafnia.", "check_against_measurements": "At this dose the method failed its check. With La, Al and Y, mean shifts from the blank were 0.37 V off, where predicting no shift gives 0.29, though the three came out in the measured order. From the stack with no layer, which wasn't the check's zero, they were 0.20 V off. The measured values were interpolated or scaled from other doses, and the other elements and quantities are unchecked at this one. No measured shift was compared for Li.", "limits": "There is no silicon channel, gate metal or fixed charge, and the layer was put at the interface by hand. The potentials have no explicit long-range electrostatics. PET-MAD's energies favour large dipoles more than r²SCAN's do, so it probably exaggerates differences between layers. The slab's free faces can set its gap. The melt's height is fixed by an assumed volume for each oxide, which the added thickness mostly repeats.", "note": "This is one small glass. Its step scatters from glass to glass by 0.6 to 1.2 V, depending on the layer, so only the mean of many is a prediction. A state's shares are as the DFT code divides it among the atoms, and another division would give other shares.", "zero_of_the_shifts": "The blank only adds HfO₂ to HfO₂, which should shift nothing, yet its vacuum step lies 0.41 ± 0.05 V from that of the stack with no layer, for an unknown cause. So the zero of these shifts is unsure by about that much, and those from the blank were mostly more negative than the measured ones.", "threshold_shift_of_all_cells_V": {"mean": -1.073, "standard_error": 0.085, "cells": 125, "mean_from_the_stack_with_no_layer": -0.671}, "r2SCAN": {"vacuum_step_hafnia_less_silica_eV": -0.968, "slab_gap_eV": 4.38, "highest_filled_state_shares": {"Si": 0.01, "O": 0.93, "Hf": 0.05, "Li": 0.01}, "lowest_empty_state_shares": {"Si": 0.0, "O": 0.4, "Hf": 0.59, "Li": 0.0}, "threshold_shift_V": -0.646, "largest_force_left_eV_per_angstrom": 0.158, "dopants": {"Li": {"effective_coordination_number": 3.06, "oxygen_bond_angstrom": 1.933, "share_of_its_oxygens_on_Si": 0.88, "share_of_its_oxygens_on_Hf": 0.33}}, "Si_O_Si_bridges": 38, "oxygens_on_one_Si": 20, "O_O_bonds": 0}, "structure_from_the_learned_potentials": {"cell_angstrom": [10.5, 10.5, 28.0], "elements": "Si O Si O O Si Si O Si O O O O Si O Si O O O O Si O Si O O Si Si Si O O O O Si O O Si O O O Si O O O Si O Si O O O O O O O Si Si O O O O O O O Si Si Si O Si O O Si O O Hf Hf Hf Hf Hf O O O Hf Hf O Hf Hf O O O O O O Hf O O O O O O Hf Hf O Hf O O O O O O Hf O O O Hf O Hf O Hf Hf O O O O O Hf O Hf O O O O O Hf Hf O Hf Hf O O O O O O O O Li O O Li Li O Li Li O Li Li Li Li Li O O Li Li", "tags": "111100101001000000000101111000010101001010100010101100110001111111110011222122222111221121121212111112121112121222121121221212121221122121112122111111111111111111", "positions_angstrom": [[7.233, 4.784, 9.155], [5.214, 1.115, 14.507], [1.97, 4.06, 13.961], [0.559, 4.074, 14.82], [0.617, 8.298, 5.794], [5.634, 7.336, 8.474], [6.634, 1.91, 14.165], [6.863, 6.361, 8.924], [8.352, 0.782, 12.005], [8.092, 10.269, 7.87], [0.619, 5.64, 5.929], [4.952, 7.827, 9.883], [3.835, 1.949, 5.303], [0.667, 4.243, 6.759], [4.625, 6.351, 7.648], [8.202, 0.136, 6.275], [4.425, 3.103, 7.545], [7.179, 9.641, 5.463], [0.771, 4.534, 8.358], [8.822, 2.155, 8.504], [4.677, 1.736, 8.383], [6.118, 4.1, 10.043], [8.435, 2.931, 7.137], [2.469, 8.883, 9.828], [3.675, 2.337, 17.696], [3.284, 6.831, 13.554], [4.974, 10.256, 15.375], [1.352, 7.004, 6.389], [7.817, 1.752, 6.152], [5.42, 7.312, 5.302], [9.778, 3.491, 6.437], [10.403, 9.288, 10.335], [3.579, 0.453, 5.946], [6.888, 1.245, 12.636], [2.006, 3.444, 6.327], [3.751, 8.553, 10.81], [9.753, 10.49, 5.795], [1.272, 7.04, 8.023], [3.294, 7.485, 12.008], [5.799, 8.831, 5.868], [4.334, 9.88, 11.445], [2.869, 7.014, 5.841], [3.448, 10.174, 15.896], [7.788, 0.97, 8.918], [6.238, 1.427, 8.707], [0.658, 9.84, 6.291], [8.682, 4.887, 9.906], [2.009, 0.063, 5.737], [0.471, 6.134, 10.409], [0.725, 9.852, 7.9], [7.919, 0.683, 10.441], [9.535, 1.756, 12.33], [3.978, 0.544, 7.524], [3.627, 3.347, 6.149], [9.595, 8.636, 11.557], [1.51, 0.839, 10.11], [5.976, 8.555, 7.461], [4.214, 4.76, 5.55], [7.401, 4.099, 7.66], [9.469, 5.254, 12.439], [8.553, 9.676, 12.265], [4.005, 2.103, 9.794], [9.454, 5.847, 10.953], [1.425, 5.827, 9.114], [10.089, 5.031, 15.731], [4.72, 6.237, 13.936], [1.178, 9.881, 9.508], [8.717, 7.349, 10.945], [4.566, 9.791, 5.385], [4.319, 6.324, 6.045], [1.731, 3.022, 12.789], [2.806, 5.389, 9.739], [6.83, 4.388, 21.166], [9.417, 2.635, 22.265], [4.167, 9.637, 22.258], [2.654, 4.082, 17.131], [9.419, 9.634, 22.262], [8.27, 0.888, 22.69], [5.421, 6.136, 20.682], [2.699, 6.137, 20.877], [1.583, 4.388, 21.169], [5.704, 6.194, 18.317], [3.616, 10.311, 18.601], [0.091, 2.722, 18.528], [9.416, 6.134, 22.264], [5.461, 4.39, 22.641], [8.108, 8.092, 15.146], [1.559, 7.882, 19.018], [0.21, 7.89, 22.631], [8.869, 10.207, 17.755], [1.302, 2.467, 16.944], [1.583, 7.888, 21.161], [3.118, 3.934, 15.142], [8.269, 4.388, 22.693], [6.423, 3.48, 14.05], [0.21, 4.383, 22.639], [8.646, 4.995, 15.026], [1.018, 0.871, 18.97], [2.596, 8.011, 16.705], [2.417, 0.73, 17.378], [1.422, 4.301, 19.043], [6.832, 7.883, 21.163], [6.542, 7.91, 19.057], [2.696, 2.64, 20.881], [6.403, 0.929, 18.941], [6.286, 6.039, 16.441], [7.266, 6.596, 13.245], [0.172, 2.63, 20.683], [5.432, 2.914, 18.528], [7.951, 6.134, 20.871], [2.058, 6.099, 17.135], [5.417, 2.646, 20.682], [6.833, 0.888, 21.163], [2.696, 9.638, 20.87], [10.371, 9.325, 18.545], [5.459, 0.889, 22.63], [7.659, 1.108, 17.071], [5.392, 9.553, 18.556], [8.27, 7.88, 22.69], [1.215, 9.504, 17.002], [7.946, 2.639, 20.876], [3.02, 7.891, 22.688], [8.81, 2.421, 17.993], [4.167, 2.639, 22.267], [2.263, 5.553, 13.285], [1.581, 0.887, 21.163], [5.986, 10.203, 16.667], [3.02, 0.886, 22.689], [4.27, 4.722, 18.136], [0.169, 9.639, 20.677], [5.461, 7.888, 22.634], [6.329, 7.299, 14.85], [9.227, 6.973, 14.028], [3.019, 4.391, 22.698], [4.168, 6.138, 22.267], [0.473, 6.219, 18.556], [5.419, 9.633, 20.674], [5.36, 9.036, 14.386], [10.162, 4.674, 17.312], [6.654, 4.504, 19.052], [0.176, 6.133, 20.684], [0.046, 6.568, 15.486], [0.21, 0.883, 22.637], [7.943, 9.635, 20.881], [5.813, 2.426, 10.746], [9.556, 7.527, 18.39], [4.404, 7.854, 17.574], [7.16, 4.236, 15.963], [0.822, 1.615, 11.88], [10.427, 8.011, 12.773], [2.096, 2.53, 9.584], [4.328, 4.37, 9.455], [2.74, 7.733, 14.765], [10.109, 3.402, 13.072], [5.483, 10.233, 12.798], [3.297, 0.763, 10.848], [2.148, 5.883, 11.454], [4.875, 4.411, 14.481], [6.362, 2.733, 16.869], [7.835, 1.353, 15.082], [7.672, 4.708, 13.352], [6.835, 7.069, 11.483]]}, "structure_after_r2SCAN": {"cell_angstrom": [10.5, 10.5, 28.0], "elements": "Si O Si O O Si Si O Si O O O O Si O Si O O O O Si O Si O O Si Si Si O O O O Si O O Si O O O Si O O O Si O Si O O O O O O O Si Si O O O O O O O Si Si Si O Si O O Si O O Hf Hf Hf Hf Hf O O O Hf Hf O Hf Hf O O O O O O Hf O O O O O O Hf Hf O Hf O O O O O O Hf O O O Hf O Hf O Hf Hf O O O O O Hf O Hf O O O O O Hf Hf O Hf Hf O O O O O O O O Li O O Li Li O Li Li O Li Li Li Li Li O O Li Li", "tags": "111100101001000000000101111000010101001010100010101100110001111111110011222122222111221121121212111112121112121222121121221212121221122121112122111111111111111111", "positions_angstrom": [[7.239, 4.785, 9.138], [5.214, 0.912, 14.226], [2.031, 3.857, 13.681], [0.588, 3.774, 14.485], [0.617, 8.298, 5.794], [5.634, 7.336, 8.474], [6.605, 1.75, 13.965], [6.863, 6.361, 8.924], [8.382, 0.701, 11.924], [8.092, 10.269, 7.87], [0.619, 5.64, 5.929], [4.951, 7.772, 9.89], [3.835, 1.949, 5.303], [0.667, 4.243, 6.759], [4.625, 6.351, 7.648], [8.202, 0.136, 6.275], [4.425, 3.103, 7.545], [7.179, 9.641, 5.463], [0.771, 4.534, 8.358], [8.822, 2.155, 8.504], [4.677, 1.736, 8.383], [6.134, 4.126, 10.057], [8.435, 2.931, 7.137], [2.465, 8.824, 9.791], [3.596, 1.918, 17.57], [3.264, 6.685, 13.484], [4.905, 10.047, 15.051], [1.352, 7.004, 6.389], [7.817, 1.752, 6.152], [5.42, 7.312, 5.302], [9.778, 3.491, 6.437], [10.438, 9.244, 10.372], [3.579, 0.453, 5.946], [6.883, 1.209, 12.401], [2.006, 3.444, 6.327], [3.729, 8.493, 10.787], [9.753, 10.49, 5.795], [1.272, 7.04, 8.023], [3.257, 7.427, 11.98], [5.799, 8.831, 5.868], [4.327, 9.819, 11.392], [2.869, 7.014, 5.841], [3.361, 10.092, 15.465], [7.788, 0.97, 8.918], [6.238, 1.427, 8.707], [0.658, 9.84, 6.291], [8.712, 4.883, 9.821], [2.009, 0.063, 5.737], [0.483, 6.149, 10.375], [0.725, 9.852, 7.9], [8.041, 0.473, 10.362], [9.553, 1.69, 12.248], [3.978, 0.544, 7.524], [3.627, 3.347, 6.149], [9.599, 8.58, 11.563], [1.549, 0.787, 10.146], [5.976, 8.555, 7.461], [4.214, 4.76, 5.55], [7.401, 4.099, 7.66], [9.466, 5.186, 12.328], [8.58, 9.621, 12.305], [4.05, 2.094, 9.824], [9.464, 5.841, 10.872], [1.437, 5.813, 9.086], [10.105, 4.668, 15.45], [4.691, 6.041, 13.813], [1.186, 9.859, 9.506], [8.707, 7.327, 10.901], [4.566, 9.791, 5.385], [4.319, 6.324, 6.045], [1.914, 2.902, 12.404], [2.816, 5.384, 9.73], [6.786, 4.018, 20.867], [9.374, 2.265, 21.966], [4.123, 9.267, 21.958], [2.641, 3.726, 16.892], [9.376, 9.265, 21.963], [8.227, 0.518, 22.391], [5.377, 5.766, 20.383], [2.655, 5.767, 20.578], [1.54, 4.018, 20.87], [5.757, 5.791, 18.01], [3.468, 9.514, 18.043], [0.066, 2.337, 18.231], [9.373, 5.764, 21.965], [5.417, 4.021, 22.342], [8.06, 7.847, 15.123], [1.535, 7.513, 18.7], [0.167, 7.52, 22.332], [8.769, 9.844, 17.531], [1.271, 2.108, 16.628], [1.54, 7.518, 20.862], [3.122, 3.653, 14.9], [8.225, 4.018, 22.394], [6.388, 3.317, 13.896], [0.166, 4.013, 22.34], [8.667, 4.653, 14.762], [1.005, 0.506, 18.686], [2.626, 7.715, 16.708], [2.345, 0.372, 17.025], [1.394, 3.92, 18.754], [6.789, 7.513, 20.864], [6.532, 7.543, 18.764], [2.653, 2.27, 20.582], [6.336, 0.55, 18.65], [6.357, 5.616, 16.162], [7.239, 6.442, 13.148], [0.128, 2.26, 20.384], [5.401, 2.538, 18.249], [7.907, 5.764, 20.572], [2.098, 5.739, 16.948], [5.374, 2.276, 20.382], [6.79, 0.518, 20.864], [2.652, 9.269, 20.57], [10.308, 8.975, 18.241], [5.416, 0.519, 22.331], [7.62, 0.763, 16.78], [5.387, 9.153, 18.241], [8.227, 7.511, 22.391], [1.119, 9.182, 16.698], [7.902, 2.27, 20.577], [2.976, 7.522, 22.389], [8.777, 2.054, 17.712], [4.123, 2.269, 21.968], [2.256, 5.406, 13.143], [1.537, 0.518, 20.864], [5.886, 9.919, 16.372], [2.976, 0.516, 22.389], [4.298, 4.338, 17.817], [0.125, 9.269, 20.378], [5.417, 7.518, 22.335], [6.273, 7.098, 14.742], [9.197, 6.783, 13.966], [2.976, 4.021, 22.399], [4.125, 5.768, 21.968], [0.422, 5.838, 18.24], [5.376, 9.264, 20.375], [5.343, 8.819, 14.097], [10.171, 4.256, 17.02], [6.661, 4.107, 18.77], [0.132, 5.763, 20.385], [0.036, 6.228, 15.362], [0.167, 0.513, 22.338], [7.899, 9.265, 20.582], [5.725, 2.491, 10.814], [9.526, 7.165, 18.122], [4.579, 7.412, 17.133], [7.184, 3.909, 15.708], [0.82, 1.391, 11.85], [10.391, 7.89, 12.773], [2.252, 2.712, 10.352], [4.352, 4.417, 9.328], [2.716, 7.501, 14.743], [9.965, 3.371, 12.878], [5.627, 10.081, 12.572], [3.34, 0.671, 10.758], [2.115, 5.941, 11.388], [4.892, 4.265, 14.416], [6.305, 2.365, 16.578], [7.824, 1.111, 14.814], [7.59, 4.562, 13.162], [6.783, 6.941, 11.35]]}, "run_times": ["melt and quench of 2 cells with the learned potential PET-MAD, 64 runs (162 atoms): 2,382 to 5,534 s each on 4 vCPUs (AMD EPYC, Intel Xeon).", "r²SCAN relaxation, 125 runs (162 atoms): 84 to 815 s each on 16 vCPUs (AMD EPYC, Intel Xeon).", "HSE06 single point, 4 runs (162 atoms): 413 to 590 s each on 16 vCPUs (AMD EPYC)."]}